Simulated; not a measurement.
{"formula": "Ti4AuZn5", "space_group": "C2/m", "property": "Bader charges", "method": {"name": "r²SCAN, with Bader's analysis of the density", "program": "our DFT code", "known_error": "In our tests on over 100 crystals, our DFT code's and VASP's mean charges of an element differed by 0.01 e in the median, and by about 0.3 e at most, in perchlorates, where our DFT code's match a calculation with all the electrons."}, "notes": ["Sites are numbered by element in the order of the structure's list, and are given only where an element's atoms differ by 0.05 e or more.", "A Bader charge is not an oxidation state: in a salt it's usually smaller, and in an alloy it also counts how the atoms share the space.", "Our own script averages the atoms' charges, and gives any maximum of the density on a bond between two like atoms of a non-metal or metalloid to those atoms.", "Electrons between the atoms, as in an electride, count as an atom's unless the density has a maximum there.", "The values leave out spin–orbit coupling.", "The remaining notes are on the crystal's structure and ground state.", "r²SCAN can give a metal moments that are too large, or that the real one lacks, and can choose the wrong order."], "caution": "The crystal's structure or ground state is in some doubt; see the notes after the results.", "values": {"mean_charges_e": {"Ti": 1.08, "Au": -1.5, "Zn": -0.57}, "charges_of_unlike_sites_e": {"Ti1": 1.0, "Ti2": 1.17, "Zn1": -0.14, "Zn2": -0.87, "Zn3": -0.47}, "mean_basin_volumes_Å3": {"Ti": 11.9, "Au": 23.5, "Zn": 16.7}}, "structure": {"cell": {"a": 16.317, "b": 3.936, "c": 5.604, "beta": 120.75}, "sites": [["Ti", "4i", 0.2039, 0, 0.2984], ["Ti", "4i", 0.3964, 0, 0.0985], ["Au", "2a", 0, 0, 0], ["Zn", "2c", 0, 0, 0.5], ["Zn", "4i", 0.1986, 0, 0.7972], ["Zn", "4i", 0.401, 0, 0.6042]], "relaxed_in": "r²SCAN", "starting_structure": "a calculated one from the Alexandria database"}, "ground_state": {"method": "r²SCAN", "program": "our DFT code", "energy_above_hull_meV_per_atom": 83, "magnetic_order": "antiferromagnetic", "kind_of_order_is_decided_in_this_method": false}, "notes_on_the_results": {"notes": ["The remaining notes are on the crystal's structure and ground state.", "The crystal's relaxation moved far from the starting structure.", "The magnetic order is undecided, since the lowest states are too close to rank with confidence."]}, "run_times": {"this_property": ["Our DFT code, r²SCAN single point with Bader charges (20 atoms, 324 k-points, spin-polarised): 3.1 min on 16 vCPUs (Intel Xeon)."]}}